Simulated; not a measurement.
{"property": "energy of a planar fault in a random alloy", "host": "GaSb", "host_structure": "zinc-blende", "alloy": "Ga(1−x)Al(x)Sb at x = 0.75", "fault": "intrinsic stacking fault on (1 1 1)", "series": ["The intrinsic stacking fault on (1 1 1) in zinc-blende Ga(1−x)Al(x)Sb"], "definition": "The energy is the excess over the same cell before it slips, for each unit of area. It's the mean over six planes, each slipped in turn in its three directions, with no atoms changing places, and so with no segregation. The alloy is taken as random, in the host's structure, and needn't be stable so.", "method": "r²SCAN, with plane waves and PAW, in a leaning periodic cell of 144 atoms with no vacuum, and one fault in its 21 Å. The cell is a special quasirandom one of our own making, with as many guests in each plane, annealed so that their pairs, and the changes in those on slipping, are near a random alloy's. Its volume and atoms were relaxed. After each slip the atoms and the cell's height relaxed again. The plane waves faded out smoothly about a cutoff of 360 eV, with Gaussian smearing of 0.02 eV, and energies are taken to zero width. The k-mesh was 2×2×1, shifted off Γ. The DFT code's search for lower electronic states ran on each final structure, and included magnetic ones. HSE06 and PBEsol repeated every slip as single points on r²SCAN's structures, at 300 and 300 eV. The structures were scaled by 0.997 for PBEsol, which brings the pure host to that functional's own volume. There is no spin–orbit coupling, and no vibration or temperature. r²SCAN took 3 such cells, from different seeds, and the energy is their mean. The other methods took the first alone, and add r²SCAN's change from that to the mean. The details below are the first's.", "known_errors": "The changes from the pure host missed their check against six measured alloys, of Cu, Ag, Ni and Ge. All fell, as measured, but five fell too far, and the median error was 91% (19 mJ/m²). In Cu that can take the energy below zero, where the measured ones stay positive. The one semiconductor was GeSi, whose measured change is within its own error. Real alloys needn't be random. Denser k-meshes moved three metallic alloys' energies by about 2 mJ/m² or less, which is up to a third of a small one. Six pure metals in this short cell were within 3 mJ/m² of their own records, which is 16% for Ag. Dilute cells from different seeds can be alike, and then understate the error.", "fault_energy_mJ_per_m2": {"r2SCAN": 32.4, "HSE06": 29.7, "PBEsol": 25.7}, "agreement": "The methods agree on the sign. They span 6.7, or 23% of their mean size.", "by_cell_r2SCAN_mJ_per_m2": [32.3, 32.4, 32.3], "by_slip_mJ_per_m2": {"r2SCAN": [31.5, 32.3, 32.6, 32.0, 32.7, 32.6, 32.4, 32.3, 32.3, 31.9, 32.1, 32.6, 32.8, 32.4, 32.7, 32.3, 32.3, 32.3], "HSE06": [29.1, 29.7, 29.9, 29.4, 30.0, 29.9, 29.8, 29.7, 29.7, 29.3, 29.5, 30.0, 30.1, 29.8, 30.0, 29.8, 29.7, 29.7], "PBEsol": [24.9, 25.6, 25.9, 25.3, 26.1, 25.9, 25.8, 25.7, 25.6, 25.2, 25.5, 26.0, 26.2, 25.8, 26.0, 25.7, 25.6, 25.6]}, "standard_deviation_of_single_slips_r2SCAN_mJ_per_m2": 0.3, "at_the_fault_r2SCAN": {"on_the_coarser_mesh_mJ_per_m2": 32.3, "expansion_along_the_normal_ang": 0.033, "bonds_across_a_plane": {"Al–Sb": {"count": 27.0, "mean_ang": 2.677}, "Ga–Sb": {"count": 9.0, "mean_ang": 2.665}}}, "before_the_slip_r2SCAN": {"a_ang": 6.168, "a_over_the_host's": 1.0058, "bonds_in_the_cell": {"Al–Sb": {"count": 216.0, "mean_ang": 2.674}, "Ga–Sb": {"count": 72.0, "mean_ang": 2.662}}, "mean_bader_charges_e": {"Ga": 0.4, "Al": 1.83, "Sb": -1.47}, "cell_ang": [[13.084, -7.554, 0.0], [0.0, 15.108, 0.0], [0.0, 0.0, 21.366]], "atoms_ang": ["Ga 2.185 1.256 0.443", "Ga 4.359 5.036 0.452", "Al 6.532 1.260 0.446", "Al 8.716 5.042 0.450", "Al 10.905 1.259 0.444", "Al 0.010 12.593 0.440", "Al 2.188 8.809 0.445", "Ga 4.358 -2.518 0.450", "Al 6.533 8.810 0.454", "Al 8.717 -2.519 0.439", "Al 10.909 -6.292 0.435", "Al 0.006 5.034 0.442", "Sb 2.182 1.256 3.107", "Sb 4.362 5.044 3.113", "Sb 6.541 1.257 3.117", "Sb 8.711 5.046 3.123", "Sb 10.906 1.264 3.120", "Sb -0.004 12.590 3.112", "Sb 2.187 8.808 3.120", "Sb 4.360 -2.534 3.112", "Sb 6.532 8.807 3.128", "Sb 8.728 -2.521 3.113", "Sb 10.904 -6.290 3.110", "Sb 0.013 5.043 3.118", "Al 4.362 2.521 4.003", "Ga 6.531 6.295 4.006", "Al 8.718 2.523 4.011", "Al 10.901 6.302 4.010", "Al 0.008 10.073 4.012", "Al 2.178 -1.266 4.001", "Ga 4.357 10.065 4.005", "Al 6.541 -1.267 4.001", "Al 8.718 -5.039 4.008", "Al 10.909 -1.256 4.006", "Al 0.005 2.519 4.005", "Ga 2.191 6.299 4.002", "Sb 4.369 2.518 6.679", "Sb 6.542 6.288 6.667", "Sb 8.719 2.523 6.685", "Sb 10.910 6.303 6.684", "Sb 0.008 10.080 6.685", "Sb 2.175 -1.260 6.678", "Sb 4.352 10.079 6.668", "Sb 6.539 -1.260 6.675", "Sb 8.718 -5.035 6.679", "Sb 10.905 -1.256 6.677", "Sb 0.003 2.506 6.680", "Sb 2.182 6.292 6.667", "Ga 0.003 -0.004 7.568", "Al 2.184 3.774 7.566", "Al 4.359 -0.004 7.573", "Ga 6.541 3.780 7.561", "Al 8.719 -0.002 7.571", "Al 10.906 3.784 7.573", "Al 0.007 7.557 7.564", "Ga 2.184 11.339 7.564", "Al 4.362 7.556 7.558", "Al 6.534 -3.776 7.569", "Al 8.719 7.554 7.568", "Al 10.903 -3.779 7.569", "Sb -0.007 0.004 10.230", "Sb 2.181 3.777 10.239", "Sb 4.361 -0.015 10.245", "Sb 6.542 3.774 10.225", "Sb 8.723 -0.015 10.244", "Sb 10.905 3.778 10.243", "Sb 0.009 7.556 10.239", "Sb 2.193 11.336 10.227", "Sb 4.376 7.563 10.236", "Sb 6.537 -3.776 10.248", "Sb 8.706 7.562 10.242", "Sb 10.891 -3.770 10.241", "Al 2.179 1.252 11.127", "Al 4.366 5.040 11.124", "Al 6.542 1.252 11.123", "Al 8.718 5.039 11.126", "Al 10.904 1.253 11.129", "Al 0.009 12.594 11.122", "Al 2.194 8.819 11.126", "Ga 4.361 -2.526 11.133", "Ga 6.540 8.827 11.137", "Ga 8.713 -2.527 11.134", "Al 10.891 -6.290 11.126", "Al -0.004 5.036 11.129", "Sb 2.175 1.246 13.802", "Sb 4.362 5.034 13.799", "Sb 6.542 1.257 13.796", "Sb 8.725 5.038 13.800", "Sb 10.908 1.258 13.802", "Sb 0.007 12.596 13.799", "Sb 2.193 8.819 13.800", "Sb 4.348 -2.523 13.796", "Sb 6.541 8.825 13.799", "Sb 8.722 -2.526 13.795", "Sb 10.891 -6.290 13.800", "Sb 0.005 5.032 13.800", "Al 4.357 2.511 14.689", "Al 6.542 6.299 14.686", "Al 8.723 2.517 14.691", "Al 10.908 6.301 14.693", "Al 0.009 10.074 14.694", "Ga 2.178 -1.264 14.688", "Ga 4.365 10.078 14.681", "Al 6.536 -1.266 14.682", "Ga 8.717 -5.031 14.685", "Al 10.907 -1.266 14.690", "Al -0.007 2.512 14.696", "Al 2.183 6.299 14.691", "Sb 4.358 2.518 17.361", "Sb 6.544 6.300 17.358", "Sb 8.723 2.519 17.364", "Sb 10.915 6.298 17.367", "Sb 0.001 10.059 17.367", "Sb 2.170 -1.257 17.350", "Sb 4.364 10.074 17.345", "Sb 6.540 -1.258 17.357", "Sb 8.730 -5.027 17.351", "Sb 10.911 -1.268 17.365", "Sb -0.006 2.514 17.370", "Sb 2.172 6.295 17.365", "Ga 0.004 0.004 18.249", "Al 2.177 3.775 18.260", "Al 4.352 -0.003 18.250", "Al 6.538 3.781 18.253", "Al 8.726 -0.003 18.251", "Al 10.907 3.776 18.254", "Ga -0.002 7.547 18.251", "Al 2.182 11.330 18.245", "Al 4.357 7.555 18.246", "Al 6.542 -3.775 18.246", "Al 8.730 7.561 18.247", "Ga 10.907 -3.780 18.246", "Sb 0.012 0.006 20.912", "Sb 2.192 3.769 20.932", "Sb 4.351 -0.009 20.927", "Sb 6.531 3.782 20.927", "Sb 8.718 0.003 20.922", "Sb 10.903 3.781 20.925", "Sb 0.003 7.554 20.913", "Sb 2.194 11.331 20.921", "Sb 4.361 7.542 20.920", "Sb 6.529 -3.776 20.923", "Sb 8.721 7.561 20.921", "Sb 10.903 -3.775 20.909"]}, "run_times": ["r²SCAN relaxation of the perfect crystal, in the DFT code (2 atoms): 9 s on 8 vCPUs (AMD EPYC).", "r²SCAN relaxation and single point of the perfect alloy, in the DFT code, 3 runs (144 atoms): 391 to 501 s each on 16 vCPUs (AMD EPYC).", "r²SCAN relaxation and single point of the alloy, slipped on one plane, in the DFT code, 54 runs (144 atoms): 182 to 917 s each on 16 vCPUs (AMD EPYC, AMD EPYC 9755, Intel Xeon).", "HSE06 single points on r²SCAN's structures, in the DFT code (144 atoms): 6,098 s on 32 vCPUs (AMD EPYC).", "PBEsol search for the perfect crystal's volume, in the DFT code (2 atoms): 5 s on 8 vCPUs (AMD EPYC).", "PBEsol single points on r²SCAN's structures, in the DFT code, 19 runs (144 atoms): 72 to 399 s each on 16 vCPUs (AMD EPYC, AMD EPYC 9755, Intel Xeon, Intel Xeon 6975P-C)."]}